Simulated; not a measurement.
{"formula": "LaPtI", "space_group": "P-3m1", "property": "effective masses", "method": {"name": "r²SCAN+rVV10 without spin–orbit coupling or phonons, as the bare bands' conductivity masses, averaged over each edge's carriers at 300 K", "program": "The DFT code and BoltzTraP2 26.3.1"}, "notes": ["A carrier's mass is the harmonic mean over directions.", "The distance to the next band is the least at one k-point, among the states within 0.1 eV of the edge.", "Spin–orbit coupling on its heavy atoms can change the masses markedly.", "Coordinates of k are in the reciprocal axes of the conventional cell.", "The remaining notes are on the crystal's structure and ground state.", "In our tests on compounds of Rh, Ir, Pd, Pt or Au with oxygen or a halogen, the gap in r²SCAN+rVV10 was typically 30 to 50% narrower than HSE06's, which may itself be too wide."], "caution": "Some of these results are doubtful; see the notes after them.", "structure": {"cell": {"a": 4.39, "c": 11.638}, "sites": [["La", "2c", 0, 0, 0.1702], ["Pt", "2d", "1/3", "2/3", 0.0387], ["I", "2d", "1/3", "2/3", 0.6447]], "relaxed_in": "r²SCAN+rVV10", "starting_structure": "a calculated one from the Alexandria database"}, "values": {"electron_mass_mₑ": 3.0, "electron_masses_by_direction_mₑ": {"in the ab plane": 2.3, "along c": 7.8}, "electron_density_of_states_mass_mₑ": 7.7, "effective_density_of_conduction_states_at_300_K_per_cm3": 5.4e+20, "conduction_bottom_at": "near k = (0, 0.36, 0.3)", "distance_to_the_next_conduction_band_eV": 0.05, "hole_mass_mₑ": 1.1, "hole_masses_by_direction_mₑ": {"in the ab plane": 2.4, "along c": 0.56}, "hole_density_of_states_mass_mₑ": 1.4, "effective_density_of_valence_states_at_300_K_per_cm3": 4.2e+19, "valence_top_at": "Γ", "distance_to_the_next_valence_band_eV": 0.89}, "ground_state": {"method": "r²SCAN+rVV10", "program": "dft", "energy_above_hull_meV_per_atom": 0, "magnetic_order": "none"}, "notes_on_the_results": {"on_the_method": {"known_error": "We have no test on bands as narrow as its electrons', whose masses depend strongly on the functional, and whose real carriers often hop as small polarons, while in our tests the holes' masses of nine semiconductors were 13% off HSE06's."}}, "run_times": {"this_property": ["r²SCAN+rVV10 single point with band energies, 2 runs (6 atoms, 54 k-points): 4 s (bands at 1 k-point) and 9 s (bands at 50 k-points) on 4 vCPUs (AMD EPYC).", "r²SCAN+rVV10 single point with band energies, 4 runs (6 atoms, 54 k-points): from 9 s (bands at 252 k-points) to 11 s (bands at 320 k-points) on 16 vCPUs (AMD EPYC), summing to 39 s.", "BoltzTraP2, band interpolation and Boltzmann transport (6 atoms, 5 bands, 490 irreducible k-points): 8 s on 4 vCPUs (AMD EPYC).", "Together these used 12 vCPU-minutes."]}}